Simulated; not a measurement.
{"formula": "CsU2O6", "space_group": "Imma", "property": "band gap", "method": {"name": "HSE06, without phonons or spin–orbit coupling", "program": "dft", "known_error": "We have no test on such magnets, and in our tests on four magnetic dioxides of actinides HSE06 missed the measured gap by 0.3 eV on average."}, "notes": ["Spin–orbit coupling, which is left out, splits a partly filled f shell, and may change this gap markedly.", "Coordinates of k are in the reciprocal axes of the conventional cell.", "The remaining notes are on the crystal's structure and ground state.", "The ground state's moments on uranium are the spins alone, without the orbital moments that spin–orbit coupling brings. The real moments on uranium, and their order, may be quite different, or they may vanish.", "r²SCAN+U can choose the wrong magnetic order, or give one to a crystal that really has none.", "With a U, an order of the f orbitals can distort a crystal far more than it really does."], "values": {"band_gap_eV": 2.88, "gap_type": "direct", "valence_top_at": "Γ", "conduction_bottom_at": "Γ", "least_direct_gap_eV": 2.88, "band_gap_with_spin_orbit_eV": null, "sizes_of_the_largest_moments_within_atomic_spheres_μB": {"U": 0.88}}, "structure": {"cell": {"a": 7.88, "b": 7.985, "c": 11.211}, "sites": [["Cs", "4e", 0, 0.25, 0.6226], ["U", "4a", 0, 0, 0], ["U", "4c", 0.25, 0.25, 0.25], ["O", "4e", 0, 0.25, 0.318], ["O", "4e", 0, 0.25, 0.9383], ["O", "16j", 0.1863, 0.0556, 0.1228]], "relaxed_in": "r²SCAN+U (U = 1 eV on uranium)", "starting_structure": "a calculated one from the Materials Project"}, "ground_state": {"method": "r²SCAN+U", "program": "dft", "energy_above_hull_meV_per_atom": 0, "band_gap_eV": 1.46, "band_gap_with_spin_orbit_eV": 1.13, "magnetic_order": "antiferromagnetic"}, "notes_on_the_results": {"notes": ["The valence bands are as high at the zone-boundary point k = (0.5, 0, 0.5), to within 0.01 eV.", "HSE06 with spin–orbit coupling isn't set up here for magnets. The change that the coupling makes in r²SCAN+U would leave a gap of 2.56 eV, but what it does to this partly filled shell there needn't hold in HSE06.", "The remaining notes are on the crystal's structure and ground state.", "The crystal's relaxation began in space group Fd-3m with 18 atoms in the primitive cell, and didn't keep that symmetry."]}, "run_times": {"this_property": ["HSE06 single point with band energies, 2 runs (18 atoms, 3×3×3 k-mesh, spin-polarised): 5.9 min (bands at 7 k-points) and 6.6 min (bands at 6 k-points) on 16 vCPUs (AMD EPYC).", "PBEsol+U single point, 2 runs (18 atoms, 2×2×2 k-mesh, spin-polarised): 18 to 24 s each on 4 vCPUs (AMD EPYC).", "PBEsol+U search for the lowest filling of the orbitals (18 atoms, 2×2×2 k-mesh, spin-polarised, light settings): 99 s on 4 vCPUs (AMD EPYC).", "Together these used 3.5 vCPU-hours."]}}